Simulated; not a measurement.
{"formula": "TiV2Mo6", "space_group": "C2/m", "property": "plasma frequency and Fermi velocity", "method": {"name": "r²SCAN", "program": "The DFT code and BoltzTraP2 26.3.1", "known_error": "In our tests on 28 metals, its plasma frequencies missed the measured ones by 13% in the median and were mostly too high, most of all in the magnets Fe and FeSn, at 1.7 and 2.6 times the measured."}, "notes": ["BoltzTraP2 interpolated the bands from 9434 irreducible k-points. The sums over the Fermi surface are at 300 K, without spin–orbit coupling. The plasma frequency is Drude's, unscreened. All electrons are taken to have one mean free path λ, which isn't calculated. Correlations that make electrons heavier are left out."], "structure": {"cell": {"a": 12.826, "b": 4.361, "c": 5.191, "beta": 110.81}, "sites": [["Ti", "2a", 0, 0, 0], ["V", "4i", 0.1108, 0, 0.5656], ["Mo", "4i", 0.2235, 0, 0.1172], ["Mo", "4i", 0.3337, 0, 0.6691], ["Mo", "4i", 0.4442, 0, 0.2281]], "relaxed_in": "r²SCAN", "starting_structure": "a calculated one from the Alexandria database"}, "values": {"plasma_frequency_eV": 5.4, "rms_fermi_velocity_1e5_m_per_s": 5.17, "resistivity_times_mean_free_path_1e-16_ohm_m2": 9.8, "lowest_plasma_frequency_eV": 5.05, "highest_plasma_frequency_eV": 5.82, "resistivity_times_mean_free_path_along_best_axis_1e-16_ohm_m2": 8.5, "resistivity_times_mean_free_path_along_worst_axis_1e-16_ohm_m2": 11.1}, "ground_state": {"method": "r²SCAN", "program": "dft", "energy_above_hull_meV_per_atom": 26, "magnetic_order": "none"}, "notes_on_the_results": {"notes": ["The plasma frequency is 5.82 eV at 9° from the normal to the bc plane, 5.32 at 9° from c and 5.05 along b, with a root mean square of 5.40. On their own k-mesh, these sums have 0.63 states per eV and atom at the Fermi level.", "The resistivity times λ is 8.50 × 10⁻¹⁶ Ω m² normal to the bc plane, 10.2 along c and 11.1 along b, with a harmonic mean of 9.80."]}, "run_times": {"this_property": ["r²SCAN single point with band energies, 17 runs (9 atoms, 360 k-points): from 12 s (bands at 440 k-points) to 28 s (bands at 1,348 k-points) on 16 vCPUs (AMD EPYC), summing to 5.9 min.", "BoltzTraP2, band interpolation and Boltzmann transport, 3 runs (9 atoms): from 9 s (7 bands, 164 irreducible k-points) to 11 s (8 bands, 1,152 irreducible k-points) on 4 vCPUs (AMD EPYC), summing to 29 s.", "BoltzTraP2, band interpolation and Boltzmann transport, 2 runs (9 atoms, 8 bands): 40 s (3,365 irreducible k-points) and 4.5 min (9,434 irreducible k-points) on 32 vCPUs (AMD EPYC).", "Together these used 4.4 vCPU-hours."]}}